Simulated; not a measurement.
{"formula": "BaMnS2", "space_group": "Pnma", "property": "band gap", "method": {"name": "HSE06, without phonons or spin–orbit coupling", "program": "dft", "known_error": "In our tests on eight chalcogenides of divalent manganese, HSE06 missed the measured gap by 0.3 eV on average, and was about 1 eV too narrow in the one oxide."}, "notes": ["Whether the gap is direct is judged in the zone of the magnetic cell, which is twice as large as the crystal's primitive cell and folds its bands.", "Excitations within a partly filled d shell can absorb light far below this gap.", "The remaining notes are on the crystal's structure and ground state.", "r²SCAN+rVV10 can choose the wrong magnetic order, or give one to a crystal that really has none."], "structure": {"cell": {"a": 6.96, "b": 4.102, "c": 13.968}, "sites": [["Ba", "4c", 0.2487, 0.25, 0.1261], ["Mn", "4c", 0.2506, 0.25, 0.8626], ["S", "4c", 0.001, 0.25, 0.7497], ["S", "4c", 0.2502, 0.25, 0.451]], "relaxed_in": "r²SCAN+rVV10", "starting_structure": "a calculated one from the Materials Project"}, "values": {"band_gap_eV": 2.82, "gap_type": "direct", "least_direct_gap_eV": 2.82}, "ground_state": {"method": "r²SCAN+rVV10", "program": "dft", "energy_above_hull_meV_per_atom": 0, "band_gap_eV": 1.95, "magnetic_order": "antiferromagnetic"}, "notes_on_the_results": {"notes": ["The remaining notes are on the crystal's structure and ground state.", "The crystal's structure is within 0.1 Å of space group Cmcm."]}, "run_times": {"this_property": ["HSE06 single point (32 atoms, 12 k-points, spin-polarised): 6.4 min on 32 vCPUs (AMD EPYC)."]}}